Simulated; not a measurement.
{"material": "amorphous SiO₂/largely crystalline HfO₂ with an oxide layer of 75% Lu and 25% V", "family": "dipole layers between amorphous silica and largely crystalline hafnia", "design": {"dopant": "Lu", "codopant": "V", "share": 25}, "added_cations_1e14_per_cm2": {"Lu": 5.44, "V": 1.81}, "method": "Learned potentials made this structure. NEP89 quenched the two films, and PET-MAD relaxed them, and then, with every mass set to 25 u, melted the middle of the stack at 5000 K, held it at 3200 K for 4.5 ps, cooled it to 1400 K in 9 ps and then to 100 K, and relaxed it. r²SCAN at 500 eV (PAW, Γ point, dipole correction) then relaxed it for up to 12 steps, towards 0.12 eV/Å. Atoms tagged 0 stayed where the potentials put them, and those tagged 2 moved as one body. The undoped stacks' and crystalline oxides' values were calculated beforehand in the DFT code, with the same PAW files. A threshold shift is the vacuum step of a blank, which is the same stack with a layer of HfO₂, less this stack's.", "check_against_measurements": "This method missed its check: for six elements, differences between mean shifts were 0.32 V off, where 0.25 was allowed and predicting no change gives 0.44. That supports a large change's direction, and not its size. The other quantities are unchecked. No measured shift was compared for Lu. No measured shift was compared for V.", "limits": "There is no silicon channel, gate metal or fixed charge, and the layer was put at the interface by hand. The potentials have no explicit long-range electrostatics. PET-MAD's energies favour large dipoles more than r²SCAN's do, so it probably exaggerates differences between layers. The slab's free faces can set its gap. The melt's height is fixed by an assumed volume for each oxide, which the added thickness mostly repeats.", "note": "This is one small glass. Its step scatters from glass to glass by 0.6 to 1.2 V, depending on the layer, so only the mean of many is a prediction. A state's shares are as the DFT code divides it among the atoms, and another division would give other shares.", "zero_of_the_shifts": "The blank only adds HfO₂ to HfO₂, which should shift nothing, yet its vacuum step lies 0.26 ± 0.05 V from that of the stack with no layer, for an unknown cause. So the zero of these shifts is unsure by about that much, and those from the blank were mostly more negative than the measured ones. This layer's mean shift is negative from the blank and positive from the stack with no layer, so the calculation doesn't show which way it moves a threshold.", "threshold_shift_of_all_cells_V": {"mean": -0.107, "standard_error": 0.081, "cells": 127, "mean_from_the_stack_with_no_layer": 0.166}, "r2SCAN": {"vacuum_step_hafnia_less_silica_eV": -1.874, "slab_gap_eV": 2.717, "highest_filled_state_shares": {"O": 0.86, "Si": 0.02, "Hf": 0.01, "Lu": 0.11, "V": 0.0}, "lowest_empty_state_shares": {"O": 0.28, "Si": 0.0, "Hf": 0.01, "Lu": 0.01, "V": 0.68}, "threshold_shift_V": -0.05, "largest_force_left_eV_per_angstrom": 0.106, "dopants": {"Lu": {"effective_coordination_number": 5.37, "oxygen_bond_angstrom": 2.219, "share_of_its_oxygens_on_Si": 0.22, "share_of_its_oxygens_on_Hf": 0.7}, "V": {"effective_coordination_number": 3.72, "oxygen_bond_angstrom": 1.708, "share_of_its_oxygens_on_Si": 0.25, "share_of_its_oxygens_on_Hf": 0.5}}, "Si_O_Si_bridges": 41, "oxygens_on_one_Si": 14, "O_O_bonds": 0}, "structure_from_the_learned_potentials": {"cell_angstrom": [10.5, 10.5, 29.0], "elements": "O O O O O Si O Si O O O O Si O Si O Si O Si O O O O Si O Si Si Si O Si O O O Si O Si Si O Si Si O O Si O O Si O Si O O O O O O O Si Si O O O O Si O O O O O O Si O O Si O O O O Hf O Hf Hf Hf Hf O O O O O O O Hf O O O O O O Hf O Hf Hf O O O O O O Hf O O O O Hf O Hf O O O Hf O Hf O O O O Hf O O O O O Hf Hf Hf O O Hf Hf O O Hf O Hf Hf Hf O O Lu O O O O O V Lu Lu O O O Lu Lu O Lu V O O O", "tags": "1110100010101001100111111110100100011111110100100011001110100000010000101121112222212122212111212212111121221121212122222211221222121111121121121111111111111111111111", "positions_angstrom": [[5.798, 9.426, 9.614], [2.595, 7.571, 9.619], [3.023, 6.429, 12.101], [7.817, 4.798, 7.851], [9.488, 5.811, 12.995], [1.522, 1.25, 6.101], [5.402, 3.393, 7.594], [4.64, 0.647, 6.232], [6.449, 8.822, 16.39], [2.52, 8.545, 5.281], [4.213, 4.167, 9.7], [1.077, 5.396, 6.581], [4.712, 0.131, 9.294], [9.558, 6.74, 7.813], [8.636, 4.002, 6.695], [9.339, 1.251, 9.23], [1.985, 6.8, 10.885], [3.071, 0.876, 5.987], [10.462, 2.067, 8.454], [4.005, 0.139, 18.205], [0.681, 7.599, 11.424], [7.435, 6.989, 9.308], [7.879, 3.96, 12.156], [9.247, 4.792, 11.771], [8.431, 0.327, 11.588], [0.957, 9.193, 11.766], [2.102, 1.893, 19.198], [1.106, 8.886, 5.998], [4.117, 7.967, 14.104], [4.436, 5.568, 5.599], [0.708, 10.421, 5.538], [0.832, 2.961, 9.452], [4.964, 9.688, 5.598], [10.241, 6.297, 6.393], [1.336, 2.779, 5.495], [7.362, 9.898, 12.446], [3.189, 6.664, 13.717], [8.433, 9.362, 9.388], [4.13, 2.951, 10.799], [9.24, 10.481, 10.225], [1.267, 4.245, 14.302], [9.164, 5.254, 10.194], [2.011, 4.146, 6.127], [0.259, 10.05, 10.568], [1.316, 8.785, 7.625], [4.153, 4.334, 8.079], [2.536, 3.193, 11.385], [5.995, 3.208, 6.07], [0.04, 7.7, 5.615], [4.352, 5.691, 7.22], [4.226, 2.918, 14.995], [2.54, 9.327, 11.927], [7.597, 3.036, 5.964], [9.241, 5.176, 5.726], [3.169, 10.108, 9.267], [1.189, 3.849, 10.689], [7.168, 8.488, 9.928], [9.753, 3.099, 7.436], [7.269, 8.491, 11.574], [5.626, 4.54, 5.205], [3.855, 8.33, 7.52], [4.02, 8.399, 5.89], [4.667, 7.1, 5.154], [5.421, 1.825, 5.466], [1.115, 1.322, 7.646], [4.57, 1.506, 10.214], [2.792, 3.655, 7.481], [5.012, 0.698, 7.816], [2.661, 8.774, 8.542], [3.067, 4.83, 5.085], [4.784, 3.114, 12.271], [8.626, 5.834, 8.781], [1.49, 1.201, 17.851], [8.644, 3.014, 18.699], [2.236, 2.011, 23.913], [4.257, 4.812, 17.727], [4.089, 9.44, 19.853], [1.459, 9.876, 15.666], [7.486, 8.408, 23.486], [2.234, 5.822, 22.391], [0.485, 8.41, 23.489], [0.486, 3.158, 23.488], [7.486, 6.935, 22.098], [5.685, 8.395, 19.59], [0.485, 9.66, 21.904], [9.184, 5.407, 20.337], [0.486, 1.687, 22.099], [5.737, 7.263, 23.912], [0.486, 4.41, 21.906], [4.211, 4.553, 19.674], [9.233, 9.702, 23.86], [2.252, 0.713, 20.301], [5.788, 5.632, 20.268], [0.319, 6.755, 18.851], [9.234, 2.011, 23.912], [7.12, 0.372, 18.218], [3.986, 8.408, 23.49], [7.484, 1.686, 22.098], [4.967, 1.328, 13.559], [5.735, 5.822, 22.39], [7.554, 5.352, 17.901], [9.018, 0.764, 16.288], [5.368, 6.536, 15.958], [0.399, 9.642, 13.214], [2.235, 7.262, 23.915], [1.74, 6.986, 14.369], [5.734, 0.573, 22.388], [9.235, 7.261, 23.914], [5.623, 0.416, 20.302], [9.277, 0.061, 20.17], [3.983, 4.408, 21.907], [5.452, 1.633, 18.55], [7.485, 9.659, 21.902], [0.144, 8.669, 19.775], [3.983, 9.658, 21.905], [2.393, 5.48, 20.247], [2.233, 9.703, 23.863], [2.235, 0.573, 22.389], [0.486, 6.936, 22.099], [9.235, 0.574, 22.387], [5.735, 2.012, 23.913], [5.735, 4.454, 23.865], [4.81, 10.437, 14.971], [8.672, 8.146, 19.3], [7.485, 3.158, 23.489], [3.986, 1.686, 22.1], [9.7, 7.584, 15.598], [3.985, 6.935, 22.102], [7.483, 4.409, 21.905], [2.232, 4.453, 23.865], [7.473, 4.454, 19.706], [9.236, 5.822, 22.39], [7.317, 9.54, 19.76], [1.513, 5.364, 10.29], [0.94, 3.027, 19.392], [2.153, 9.782, 17.468], [0.547, 4.935, 19.771], [9.235, 4.452, 23.862], [2.24, 8.712, 19.352], [5.048, 4.465, 15.974], [5.736, 9.704, 23.862], [2.862, 3.449, 13.599], [0.075, 5.868, 14.681], [3.985, 3.158, 23.49], [0.14, 9.498, 18.017], [2.93, 1.383, 13.426], [2.688, 9.787, 13.957], [9.097, 3.237, 14.56], [5.906, 0.101, 12.359], [9.914, 5.113, 16.478], [6.845, 1.952, 14.181], [5.881, 3.172, 19.733], [4.991, 8.147, 15.82], [6.948, 0.336, 15.873], [9.674, 1.106, 18.298], [3.842, 5.264, 14.265], [6.15, 2.635, 16.906], [3.654, 8.43, 16.824], [9.078, 6.876, 17.51], [9.868, 9.611, 15.017], [6.928, 4.501, 15.007], [8.311, 3.729, 16.706], [7.662, 3.434, 13.835], [0.009, 3.754, 11.774], [7.873, 9.804, 13.994], [3.539, 2.628, 19.071]]}, "structure_after_r2SCAN": {"cell_angstrom": [10.5, 10.5, 29.0], "elements": "O O O O O Si O Si O O O O Si O Si O Si O Si O O O O Si O Si Si Si O Si O O O Si O Si Si O Si Si O O Si O O Si O Si O O O O O O O Si Si O O O O Si O O O O O O Si O O Si O O O O Hf O Hf Hf Hf Hf O O O O O O O Hf O O O O O O Hf O Hf Hf O O O O O O Hf O O O O Hf O Hf O O O Hf O Hf O O O O Hf O O O O O Hf Hf Hf O O Hf Hf O O Hf O Hf Hf Hf O O Lu O O O O O V Lu Lu O O O Lu Lu O Lu V O O O", "tags": "1110100010101001100111111110100100011111110100100011001110100000010000101121112222212122212111212212111121221121212122222211221222121111121121121111111111111111111111", "positions_angstrom": [[5.781, 9.397, 9.601], [2.623, 7.553, 9.59], [3.045, 6.349, 12.03], [7.817, 4.798, 7.851], [9.488, 5.788, 12.989], [1.522, 1.25, 6.101], [5.402, 3.393, 7.594], [4.64, 0.647, 6.232], [6.489, 8.743, 16.288], [2.52, 8.545, 5.281], [4.235, 4.162, 9.698], [1.077, 5.396, 6.581], [4.71, 0.117, 9.286], [9.558, 6.74, 7.813], [8.636, 4.002, 6.695], [9.345, 1.228, 9.212], [2.01, 6.746, 10.825], [3.071, 0.876, 5.987], [10.462, 2.067, 8.454], [3.993, 0.048, 18.089], [0.677, 7.497, 11.363], [7.424, 6.962, 9.295], [7.902, 3.935, 12.054], [9.273, 4.793, 11.741], [8.448, 0.292, 11.549], [0.923, 9.094, 11.71], [2.089, 1.794, 19.075], [1.106, 8.886, 5.998], [4.198, 7.875, 13.982], [4.436, 5.568, 5.599], [0.708, 10.421, 5.538], [0.836, 2.92, 9.468], [4.964, 9.688, 5.598], [10.241, 6.297, 6.393], [1.336, 2.779, 5.495], [7.384, 9.857, 12.4], [3.242, 6.581, 13.637], [8.398, 9.347, 9.335], [4.154, 2.942, 10.786], [9.235, 10.438, 10.175], [1.289, 4.208, 14.307], [9.21, 5.272, 10.177], [2.011, 4.146, 6.127], [0.238, 9.948, 10.507], [1.316, 8.785, 7.625], [4.153, 4.334, 8.079], [2.562, 3.175, 11.367], [5.995, 3.208, 6.07], [0.04, 7.7, 5.615], [4.352, 5.691, 7.22], [4.216, 2.827, 14.944], [2.508, 9.239, 11.856], [7.597, 3.036, 5.964], [9.241, 5.176, 5.726], [3.162, 10.111, 9.263], [1.222, 3.839, 10.666], [7.153, 8.461, 9.899], [9.753, 3.099, 7.436], [7.296, 8.45, 11.541], [5.626, 4.54, 5.205], [3.855, 8.33, 7.52], [4.02, 8.399, 5.89], [4.667, 7.1, 5.154], [5.421, 1.825, 5.466], [1.115, 1.322, 7.646], [4.58, 1.489, 10.216], [2.792, 3.655, 7.481], [5.012, 0.698, 7.816], [2.661, 8.774, 8.542], [3.067, 4.83, 5.085], [4.813, 3.09, 12.255], [8.626, 5.834, 8.781], [1.512, 1.133, 17.705], [8.656, 2.944, 18.606], [2.206, 1.885, 23.78], [4.239, 4.705, 17.605], [4.077, 9.329, 19.721], [1.465, 9.872, 15.55], [7.456, 8.283, 23.353], [2.204, 5.696, 22.258], [0.455, 8.284, 23.356], [0.456, 3.032, 23.355], [7.456, 6.81, 21.965], [5.676, 8.305, 19.446], [0.455, 9.534, 21.771], [9.147, 5.318, 20.2], [0.456, 1.561, 21.965], [5.707, 7.138, 23.779], [0.456, 4.284, 21.772], [4.177, 4.461, 19.545], [9.203, 9.577, 23.726], [2.215, 0.6, 20.165], [5.755, 5.535, 20.135], [0.289, 6.659, 18.729], [9.204, 1.885, 23.779], [7.113, 0.288, 18.106], [3.956, 8.282, 23.356], [7.454, 1.56, 21.965], [4.974, 1.27, 13.473], [5.705, 5.696, 22.257], [7.5, 5.204, 17.734], [9.015, 0.831, 16.214], [5.369, 6.463, 15.879], [0.358, 9.523, 13.153], [2.205, 7.136, 23.781], [1.808, 6.949, 14.304], [5.704, 0.447, 22.255], [9.205, 7.136, 23.78], [5.6, 0.311, 20.177], [9.246, -0.042, 20.063], [3.953, 4.282, 21.774], [5.434, 1.54, 18.443], [7.455, 9.533, 21.769], [0.141, 8.556, 19.629], [3.953, 9.532, 21.772], [2.341, 5.348, 20.113], [2.203, 9.578, 23.729], [2.205, 0.447, 22.256], [0.456, 6.811, 21.966], [9.205, 0.448, 22.254], [5.705, 1.887, 23.78], [5.705, 4.328, 23.731], [4.844, 10.358, 14.873], [8.649, 8.063, 19.136], [7.455, 3.032, 23.356], [3.956, 1.56, 21.966], [9.738, 7.548, 15.542], [3.955, 6.809, 21.969], [7.453, 4.283, 21.772], [2.202, 4.327, 23.732], [7.44, 4.364, 19.563], [9.206, 5.697, 22.256], [7.307, 9.449, 19.627], [1.568, 5.319, 10.186], [0.897, 2.892, 19.288], [2.151, 9.71, 17.342], [0.498, 4.816, 19.622], [9.205, 4.326, 23.729], [2.234, 8.596, 19.222], [5.074, 4.38, 15.871], [5.706, 9.578, 23.728], [2.841, 3.361, 13.576], [0.128, 5.843, 14.632], [3.955, 3.032, 23.356], [0.14, 9.445, 17.898], [2.939, 1.291, 13.342], [2.726, 9.678, 13.875], [9.107, 3.139, 14.41], [5.923, 0.044, 12.289], [9.904, 5.026, 16.381], [6.854, 1.88, 14.092], [5.857, 3.082, 19.611], [5.029, 8.076, 15.705], [6.938, 0.294, 15.799], [9.701, 1.046, 18.225], [3.867, 5.171, 14.183], [6.167, 2.512, 16.796], [3.645, 8.379, 16.652], [9.014, 6.763, 17.384], [9.879, 9.596, 14.978], [6.949, 4.416, 14.904], [8.344, 3.561, 16.567], [7.665, 3.36, 13.71], [0.06, 3.786, 11.77], [7.886, 9.766, 13.948], [3.522, 2.532, 18.983]]}, "run_times": ["melt and quench of 2 cells with the learned potential PET-MAD, 64 runs (166 atoms): 2,154 to 5,784 s each on 4 vCPUs (AMD EPYC, Intel Xeon).", "r²SCAN relaxation, 128 runs (166 atoms): 105 to 1,331 s each on 16 vCPUs (AMD EPYC, Intel Xeon).", "HSE06 single point, 4 runs (166 atoms): 448 to 877 s each on 16 vCPUs (AMD EPYC, Intel Xeon)."]}